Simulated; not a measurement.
{"formula": "Ra2ZnReO6", "space_group": "Fm-3m", "property": "optical response and colour of a metal", "method": {"name": "r²SCAN", "program": "dft", "known_error": "In our tests on 21 metals, its reflectance near 633 nm missed the measured one by 4 percentage points in the median, but by 19 to 28 in copper, TiN and AuAl₂, and in an earlier test by 38 in VN."}, "notes": ["The spectrum is that of independent particles, without local fields or spin–orbit coupling. The free electrons' damping isn't calculated, but taken as 0.1 eV. The transitions between bands are smeared by 0.1 eV, and their lifetimes, which would smooth peaks and dips, are left out.", "A reflectance is a flat surface's at normal incidence, and the colour is that of its mirror reflection in daylight. They and ε are means over polarisations. The film is free-standing and has that mean ε, and the sunlight is AM1.5G. The sphere is far smaller than the wavelength, and a value for a range is a mean over photon energy.", "These are the figures of the magnetic order that is given, and can change much with that order. The plasma energy and colour can be far off if the moments are false.", "The lowest plasmon is taken as the first energy at which ε₁ rises through zero with an ε₂ under 2, or under 5 if that zero is sharp. The strongest peak of energy loss can lie far higher.", "The remaining notes are on the crystal's structure and ground state.", "Nearly all the compounds of Ra from which the hull is built are copies of like elements' compounds, so a missing competing phase is likelier than usual.", "Without a U, r²SCAN can turn an insulating oxide or halide with moments into a metal.", "The magnetic orders were compared without spin–orbit coupling, which is strong on Re, and can change which is lowest.", "r²SCAN can give a metal moments that are too large, or that the real one lacks, and can choose the wrong order."], "caution": "The crystal's structure or ground state is in some doubt; see the notes after the results.", "structure": {"cell": {"a": 8.221}, "sites": [["Ra", "8c", 0.25, 0.25, 0.25], ["Zn", "4a", 0, 0, 0], ["Re", "4b", 0.5, 0.5, 0.5], ["O", "24e", 0.2645, 0, 0]], "relaxed_in": "r²SCAN", "starting_structure": "a guess, made by putting other elements into another crystal's structure, with its cell estimated from like compounds, by learned potentials and a fit to DFT's volumes"}, "values": {"unscreened_plasma_energy_of_free_electrons_eV": 1.15, "lowest_plasmon_eV": 0.82, "interband_onset_eV": null, "width_of_clear_window_above_plasmon_eV": 1.9, "reflectance_percent": {"450 nm": 22, "550 nm": 17, "633 nm": 15, "650 nm": 15}, "permittivity_at_633_nm": {"ε1": 5.1, "ε2": 0.02}, "interband_ε2": {"0.5 eV": 1.6, "0.75 eV": 0.11, "1 eV": 0.0, "1.25 eV": 0.0, "1.5 eV": 0.0, "2 eV": 0.0, "3 eV": 1.4, "5 eV": 2.0}, "colour_CIELAB": {"L*": 48, "a*": 0, "b*": -8, "C*": 8}, "sunlight_absorbed_by_an_opaque_piece_percent": 80, "daylight_through_a_10_nm_film_percent": 93, "absorption_of_a_small_sphere_in_water_um2_per_um3": {"400 to 700 nm": 1.3, "700 to 1350 nm": 0.22}, "mean_interband_ε2_from_800_to_2500_nm": 0.15}, "ground_state": {"method": "r²SCAN", "program": "dft", "energy_above_hull_meV_per_atom": 23, "magnetic_order": "ferromagnetic"}, "notes_on_the_results": {"notes": ["With the transitions between bands, the lowest plasmon lies at 0.82 eV, where the mean ε₁ rises through zero and ε₂, with the free electrons' part, is 0.27.", "Up to 8 eV, the mean ε₂ of the transitions between bands has local peaks of 7.6 at 3.8 eV, 6.5 at 4.4 eV and 3.3 at 6.4 eV. It is already over 1 at 0.3 eV, the lowest energy that is looked at, so no onset is given. But it falls under 1 higher up. Counting only energies below 5 eV, it stays there longest from 0.55 eV, and that stretch ends at 2.73 eV. It stays under 1 from the plasmon up to 2.73 eV, which is a clear window of 1.90 eV.", "Between 0.5 and 5 eV, a small sphere of it in water absorbs with its most prominent peak at 0.66 eV, where its cross-section for each volume is 92 μm² per μm³ and ε is −3.4 + 0.75i. The sphere's plasmon needs ε₁ near −3.5 and a small ε₂.", "The remaining notes are on the crystal's structure and ground state.", "The Re ions lie on a symmetry axis and, by a rough count from the net moment, may have their d level partly filled. Uniform strains that split it led to no clearly lower state, but no run started from a Jahn–Teller distortion that alternates from ion to ion. So r²SCAN could have missed a gap that needs such a distortion, or an order of the orbitals or charges."]}, "run_times": {"this_property": ["r²SCAN single point with independent-particle optics (10 atoms, 1,024 k-points, 59 empty bands, k·p interpolation between the k-points, spin-polarised): 29 min on 4 vCPUs (AMD EPYC)."]}}